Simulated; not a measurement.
{"formula": "Pd6PtAg5", "space_group": "Immm", "property": "Bader charges", "method": {"name": "r²SCAN, with Bader's analysis of the density", "program": "our DFT code", "known_error": "In our tests on over 100 crystals, our DFT code's and VASP's mean charges of an element differed by 0.01 e in the median, and by about 0.3 e at most, in perchlorates, where our DFT code's match a calculation with all the electrons."}, "notes": ["A Bader charge is not an oxidation state: in a salt it's usually smaller, and in an alloy it also counts how the atoms share the space.", "Our own script averages the atoms' charges, and gives any maximum of the density on a bond between two like atoms of a non-metal or metalloid to those atoms.", "Electrons between the atoms, as in an electride, count as an atom's unless the density has a maximum there.", "The values leave out spin–orbit coupling."], "structure": {"cell": {"a": 3.97, "b": 7.98, "c": 11.992}, "sites": [["Pd", "4g", 0, 0.2416, 0], ["Pd", "8l", 0, 0.2529, 0.3343], ["Pt", "2b", 0, 0.5, 0.5], ["Ag", "2c", 0.5, 0.5, 0], ["Ag", "4i", 0, 0, 0.1688], ["Ag", "4j", 0.5, 0, 0.3358]], "relaxed_in": "r²SCAN", "starting_structure": "a calculated one from the Alexandria database"}, "values": {"mean_charges_e": {"Pd": -0.08, "Pt": -0.27, "Ag": 0.15}, "mean_basin_volumes_Å3": {"Pd": 16.0, "Pt": 17.7, "Ag": 15.3}}, "ground_state": {"method": "r²SCAN", "program": "our DFT code", "energy_above_hull_meV_per_atom": 28, "magnetic_order": "none"}, "run_times": {"this_property": ["Our DFT code, r²SCAN single point with Bader charges (12 atoms, 540 k-points): 11 s on 16 vCPUs (AMD EPYC)."]}}